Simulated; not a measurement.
{"formula": "Y2MgZrO6", "space_group": "P2_1/c", "property": "refractive index and optical absorption", "method": {"name": "r²SCAN by independent particles, moved to HSE06's gap, without excitons, local fields, phonons or spin–orbit coupling", "program": "dft", "known_error": "In our tests on 54 crystals with direct gaps over 1.2 eV, it missed the refractive index measured below the gap by 3% on average, while Abbe numbers were about a quarter too high, and absorption near the edge was often only half the measured."}, "notes": ["The onsets share the error of HSE06's gap. In our tests on 19 crystals other than halides to which it gave over 6 eV, HSE06 missed the measured gap, mostly an edge of absorption, by 0.65 eV on average, and was usually too narrow.", "Coordinates of k are in the reciprocal axes of the conventional cell.", "The remaining notes are on the crystal's structure and ground state.", "The gap in r²SCAN is typically 20 to 30% too narrow, by our tests."], "structure": {"cell": {"a": 5.408, "b": 5.687, "c": 9.517, "beta": 123.51}, "sites": [["Y", "4e", 0.2239, 0.0629, 0.7464], ["Mg", "2a", 0, 0, 0], ["Zr", "2d", 0.5, 0, 0.5], ["O", "4e", 0.1273, 0.1948, 0.4361], ["O", "4e", 0.2343, 0.6977, 0.4281], ["O", "4e", 0.3825, 0.0566, 0.252]], "relaxed_in": "r²SCAN", "starting_structure": "a guess, made by putting other elements into a known structure and scaling its cell"}, "values": {"refractive_index_at_long_wavelengths": 1.96, "electronic_permittivity": 3.86, "refractive_index_at_589_nm": 2.0, "refractive_index_at_589_nm_by_polarisation": {"at 17° from c": 1.96, "along b": 2.0, "at 16° from a": 2.02}, "birefringence_at_long_wavelengths": 0.049, "birefringence_at_589_nm": 0.052, "abbe_number": 46, "onset_of_direct_absorption_at_1_per_μm_eV": 6.4, "onset_above_band_gap_eV": 0.28, "onset_of_direct_absorption_at_10_per_μm_eV": 6.63, "direct_absorption_at_589_nm_per_μm": 0, "efficiency_of_an_ideal_solar_cell_0.5_μm_thick_by_direct_absorption_percent": 0.0}, "ground_state": {"method": "r²SCAN", "program": "dft", "energy_above_hull_meV_per_atom": 51, "magnetic_order": "none"}, "notes_on_the_results": {"notes": ["Every transition is moved up by 1.10 eV, which makes the least direct gap 6.38 eV, as in HSE06. The band gap in HSE06 is 6.12 eV, and without phonons nothing is absorbed between the two.", "The transition across r²SCAN's least direct gap, at a point near k = (0.48, 0, −0.18), is weak: its Kane energy 2|p|²/m is 0.35 eV, as a mean over polarisations. The first transition at that point whose mean Kane energy is 1 eV or more lies 0.54 eV higher.", "Some polarisation reaches 1 per μm at 6.38 eV, and at 6.53 eV all of them do, a spread of 0.15 eV. The first polarisation lies along b and the last along a, 90° apart.", "Up to 13 eV, the mean ε₂, smoothed, has peaks of 4.7 at 7.4 eV, 6.1 at 9.3 eV and 5.8 at 11.8 eV."]}, "run_times": {"this_property": ["HSE06 single point with band energies (20 atoms, 24 k-points, bands at 6 k-points): 24 s on 16 vCPUs (AMD EPYC).", "r²SCAN single point with independent-particle optics, 2 runs (20 atoms, 72 k-points): 51 s (1 k-point for the optics, 66 empty bands) and 15 min (86 empty bands) on 4 vCPUs (AMD EPYC).", "Together these used 70 vCPU-minutes."]}}